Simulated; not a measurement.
{"formula": "Ca2HgO2Br2", "space_group": "C2/m", "property": "relaxed structure and formation energy", "method": {"name": "r²SCAN", "program": "dft", "known_error": "On oxides and halides in our tests, it missed measured formation enthalpies by 0.07 eV per atom and volumes by 1% on average. Its competing phases and elements may have used any of our builds. Put on one zero, their energies agreed within 0.13 meV per atom in nine of ten, but about one magnetic run in fifty ended in another state."}, "notes": ["A learned potential took the relaxation's first steps, and DFT finished it. No distortion of lower symmetry was looked for, except any that an order of spins or orbitals brings, so the crystal may be unstable against one.", "The values with spin–orbit coupling rest on a further run, with no atom moved. All the others leave it out.", "The hull is built from a list of measured and predicted phases of these elements, in the same method. Most of those were relaxed by a learned potential and then loosely by DFT, which in a few left the potential's cell as it was.", "Our list of phases has no other structure of this formula, so none was compared.", "The gap in r²SCAN is typically 20 to 30% too narrow, by our tests."], "structure": {"cell": {"a": 11.999, "b": 3.774, "c": 8.167, "beta": 126.68}, "sites": [["Ca", "4i", 0.1814, 0, 0.7756], ["Hg", "2a", 0, 0, 0], ["O", "4i", 0.1913, 0, 0.0687], ["Br", "4i", 0.4213, 0, 0.6176]], "relaxed_in": "r²SCAN", "before_relaxation": {"source": "a calculated one from the Alexandria database", "space_group": "C2/m", "cell": {"a": 12.199, "b": 3.809, "c": 8.3, "beta": 127}, "sites": [["Ca", "4i", 0.1802, 0, 0.7774], ["Hg", "2a", 0, 0, 0], ["O", "4i", 0.1926, 0, 0.0704], ["Br", "4i", 0.4241, 0, 0.6191]]}}, "values": {"formation_energy_eV_per_atom": -2.122, "energy_above_hull_meV_per_atom": 0, "cohesive_energy_eV_per_atom": 3.98, "band_gap_eV": 3.49, "gap_is_direct": false, "least_direct_gap_eV": 3.94, "density_g_per_cm3": 5.29, "volume_Å3_per_atom": 21.19, "magnetic_order": "none", "formation_energy_with_spin_orbit_eV_per_atom": -2.124, "band_gap_with_spin_orbit_eV": 3.44, "least_direct_gap_with_spin_orbit_eV": 3.84, "dimensions_of_bonding": 3, "is_polar": false, "nearest_neighbours_Å": {"Hg–O": 2.01, "Ca–O": 2.28, "Ca–Br": 3.19}, "neighbours": {"Ca": "3 O (2 at 2.28 and 1 at 2.32 Å), 5 Br (2 at 3.19, 2 at 3.27 and 1 at 3.79 Å), 4 Ca (2 at 3.54 and 2 at 3.77 Å) and 3 Hg (1 at 3.59 and 2 at 3.63 Å) [1 more Br at 4.37 Å]", "Hg": "2 O at 2.01 Å (180° apart) and 4 Br at 3.27 Å", "O": "1 Hg at 2.01 Å and 3 Ca (2 at 2.28 and 1 at 2.32 Å)", "Br": "5 Ca (2 at 3.19, 2 at 3.27 and 1 at 3.79 Å) and 2 Hg at 3.27 Å"}, "shortest_distances_of_other_pairs_Å": {"Hg–Hg": 3.77}, "lowest_mixture_of_other_formulas": [{"formula": "CaHgO2", "space_group": "R-3m", "share_of_atoms": 0.571, "formation_energy_eV_per_atom": -1.921, "structure_is_from": "the Materials Project"}, {"formula": "CaBr2", "space_group": "R-3m", "share_of_atoms": 0.429, "formation_energy_eV_per_atom": -2.313, "structure_is_from": "Alexandria"}], "energy_above_that_mixture_meV_per_atom": -33}, "notes_on_the_results": {"notes": ["Through its 3 O and 5 Br, Ca shares faces with 3 Ca and 1 Hg, edges with 6 Ca and 3 Hg, and corners with 4 Ca and 4 Hg. Through its 2 O and 4 Br, Hg shares faces with 2 Ca, edges with 6 Ca and 2 Hg, and corners with 8 Ca.", "The formation energy is relative to fcc Ca, solid Hg, O₂ molecules and solid Br₂.", "The CaBr₂ in the mixture lies 8 meV per atom below a measured form, which is in space group Pnnm (COD 4031227).", "The relaxed crystal is itself among the listed phases, one from Alexandria.", "No moments survive from a start with parallel spins.", "The band gap is indirect, from a point near k = (1, 0.08, −0.5) to Γ. The least direct gap lies at a point near k = (0.09, 0.03, −0.12). Here k is in the reciprocal axes of the conventional cell."]}, "run_times": {"relaxation_and_ground_state": ["The learned potential PET-MAD, first guess at the structure, which DFT may not use (7 atoms): 13 s on 4 vCPUs (AMD EPYC).", "r²SCAN single point, 3 runs (7 atoms): from 7 s (48 k-points) to 15 s (288 k-points) on 4 vCPUs (Intel Xeon), summing to 35 s.", "r²SCAN relaxation (7 atoms, 72 k-points, 6 steps): 14 s on 4 vCPUs (Intel Xeon).", "r²SCAN single point with band energies, 6 runs (7 atoms, 72 k-points): from 8 s (bands at 10 k-points) to 21 s (bands at 139 k-points) on 4 vCPUs (Intel Xeon), summing to 76 s.", "r²SCAN+SOC single point with band energies (7 atoms, 48 k-points, bands at 14 k-points): 33 s on 4 vCPUs (Intel Xeon).", "Together these used 11 vCPU-minutes."]}}